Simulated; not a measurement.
{"material": "CuSn with Ni on 4 of 10 Cu sites and Sb on 4 of 10 Sn sites", "family": "alloyed compounds of solder joints and wire bonds", "design": {"compound": "CuSn", "pad_additive": "Ni", "pad_percent": 40, "solder_additive": "Sb", "solder_percent": 40}, "formula": "Cu3Ni2Sn3Sb2", "started_from": "a structure of the plain compound from a list of calculated crystals, which a learned potential may have relaxed", "space_group_of_that_start": "P6_3/mmc", "method": "r²SCAN, at 0 K, with the cell and atoms relaxed and without spin–orbit coupling", "check_against_measurements": {"summary": "For plain compounds the change of volume passed its check against diffraction, where differences between two missed by 1.6 percentage points (root mean square, 106 crystals), or 2.1 for those of Fe and Co (19). So did an additive's effect on it in alloys without Fe or Co, missing by 0.8 in 10 series. The heat was compared with calorimetry on 52 crystals, and on 11 additions, whose effects it missed by 3.7 kJ for each mole of atoms, against a bar of 2.5, and the energy above rivals is unchecked.", "properties": {"change of volume": {"bar": "missed, with an error in an additive's effect of 1.01 percentage points in alloys with Fe or Co, the only ones that missed, against a bar of 1 and 1.7 for predicting no change", "least_change_taken_as_resolved": "2.2 percentage points"}, "heat of reaction": {"bar": "missed, with an error in a change of 11 kJ for each mole of atoms, against a bar of 8 and 27 for predicting no change", "least_change_taken_as_resolved": "11.1 kJ/mol of atoms"}}}, "warnings": "The compound is in the lowest of the ordered structures that were tried, which isn't always the one that is known, and it may form only when hot or under pressure. Most measured compounds of Cu, Ni, Fe and Co give out more heat than is calculated, so a positive heat needn't mean that one doesn't form. The rivals are the elements and a list of binary compounds, calculated in the same way, with no solid solutions or ternary compounds. Phonons aren't tested.", "volume_change_on_forming_from_the_solid_elements_percent": -10.28, "heat_of_formation_kJ_per_mole_of_atoms": -13.42, "energy_above_its_rivals_kJ_per_mole_of_atoms": -0.52, "rivals_lowest_mixture_by_shares_of_the_atoms": {"Cu": 0.1, "CuSn": 0.4, "NiSb2": 0.3, "NiSn": 0.2}, "largest_move_of_an_atom_on_relaxing_angstrom": 0.14, "largest_strain_of_the_cells_shape_percent": 1.7, "passes_the_test_of_stability": true, "test_of_stability": "On relaxing, no atom moves by over 0.6 Å and the cell's shape strains by at most 12%. The crystal also lies at most 5 kJ for each mole of atoms above its rivals, or, if the compound without additives already lies above its own rivals, at most 5 kJ more than that.", "volume_cubic_angstrom_per_atom": 18.056, "density_g_per_cm3": 8.347, "structure_before_relaxing": {"cell_angstrom": [[6.4508, 0.0, 0.0], [-0.0, 7.0998, 0.0], [-0.0611, -3.5499, 7.9128]], "symbols": ["Cu", "Cu", "Sb", "Sn", "Cu", "Ni", "Sb", "Sn", "Cu", "Ni", "Sb", "Sn", "Cu", "Ni", "Sn", "Sn", "Cu", "Ni", "Sb", "Sn"], "fractional_positions": [[0.2, 0.4, 0.8], [0.5, 0.5, 0.0], [0.55, 0.51667, 0.7], [0.85, 0.28333, 0.9], [0.4, 0.8, 0.6], [0.7, 0.9, 0.8], [0.75, 0.91667, 0.5], [0.05, 0.68333, 0.7], [0.0, 0.0, 0.0], [0.3, 0.1, 0.2], [0.35, 0.11667, 0.9], [0.65, 0.88333, 0.1], [0.6, 0.2, 0.4], [0.9, 0.3, 0.6], [0.95, 0.31667, 0.3], [0.25, 0.08333, 0.5], [0.8, 0.6, 0.2], [0.1, 0.7, 0.4], [0.15, 0.71667, 0.1], [0.45, 0.48333, 0.3]]}, "structure_after_relaxing": {"cell_angstrom": [[6.4864, 0.0029, 0.0841], [0.003, 7.0367, -0.0009], [0.0406, -3.5192, 7.913]], "symbols": ["Cu", "Cu", "Sb", "Sn", "Cu", "Ni", "Sb", "Sn", "Cu", "Ni", "Sb", "Sn", "Cu", "Ni", "Sn", "Sn", "Cu", "Ni", "Sb", "Sn"], "fractional_positions": [[0.20443, 0.40387, 0.80099], [0.50005, 0.50195, 6e-05], [0.56451, 0.52226, 0.70144], [0.84838, 0.27515, 0.89393], [0.39852, 0.80512, 0.59905], [0.69878, 0.89946, 0.79856], [0.76464, 0.92115, 0.50927], [0.03659, 0.67594, 0.68709], [0.00378, -0.00508, -0.00361], [0.30041, 0.09693, 0.19742], [0.36075, 0.11565, 0.90721], [0.64561, 0.88884, 0.09528], [0.60055, 0.19741, 0.4016], [0.89729, 0.29894, 0.60338], [0.9604, 0.31937, 0.30726], [0.23508, 0.08213, 0.49064], [0.79334, 0.5984, 0.20154], [0.09858, 0.70144, 0.39796], [0.15406, 0.72508, 0.11159], [0.43425, 0.47599, 0.29935]]}, "additives_sites": "One ordered arrangement, the lowest that the learned potential PET-MAD found on relaxing candidates. It also gave the starting volume.", "run_times": ["search of arrangements with the learned potential PET-MAD (20 atoms): 119 s on 16 vCPUs (AMD EPYC).", "r²SCAN relaxation of the cell, 2 runs (20 atoms): 740 to 2,167 s each on 16 vCPUs (AMD EPYC, Intel Xeon).", "r²SCAN bands in the DFT code (20 atoms): 200 s on 16 vCPUs (Intel Xeon)."]}